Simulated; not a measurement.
{"formula": "TlSnHF6", "space_group": "P1", "property": "refractive index and optical absorption", "method": {"name": "r²SCAN by independent particles, moved to HSE06's gap, without excitons, local fields, phonons or spin–orbit coupling", "program": "dft", "known_error": "In our tests on 54 crystals with direct gaps over 1.2 eV, it missed the refractive index measured below the gap by 3% on average, while Abbe numbers were about a quarter too high, and absorption near the edge was often only half the measured."}, "notes": ["If p, d or f levels of Tl form a band edge, spin–orbit coupling mixes them, which can shrink the spread between polarisations.", "The onsets rest on HSE06's gap, which is too narrow in such halides, and leave out excitons, which lower a real edge and so take back part of that error. In our tests on five, that gap lay from 1.5 eV under the measured edge of absorption to 0.3 above it.", "In our tests on five halides of Tl or Pb, HSE06's gap with the coupling was 0.4 to 1.0 eV narrower than the measured one.", "Coordinates of k are in the reciprocal axes of the conventional cell.", "The remaining notes are on the crystal's structure and ground state.", "Without spin–orbit coupling, the gap in r²SCAN of a halide of Tl or Pb is typically about 10% too narrow."], "caution": "Some of these results are doubtful; see the notes after them.", "structure": {"cell": {"a": 4.787, "b": 5.668, "c": 5.665, "alpha": 91.78, "beta": 93.47, "gamma": 111.65}, "sites": [["Tl", "1a", 0, 0, 0], ["Sn", "1a", 0.7479, 0.3597, 0.5492], ["H", "1a", 0.322, 0.6364, 0.4712], ["F", "1a", 0.1198, 0.6389, 0.3931], ["F", "1a", 0.4697, 0.1002, 0.7279], ["F", "1a", 0.5646, 0.6271, 0.5698], ["F", "1a", 0.5481, 0.2682, 0.2337], ["F", "1a", 0.9929, 0.5204, 0.8393], ["F", "1a", 0.9833, 0.1501, 0.4928]], "relaxed_in": "r²SCAN", "starting_structure": "a calculated one from the Alexandria database"}, "values": {"refractive_index_at_long_wavelengths": 1.55, "electronic_permittivity": 2.41, "refractive_index_at_589_nm": 1.57, "refractive_index_at_589_nm_by_polarisation": {"at 50° from b": 1.56, "at 46° from b": 1.57, "at 44° from a": 1.59}, "birefringence_at_long_wavelengths": 0.034, "birefringence_at_589_nm": 0.035, "abbe_number": 42, "onset_of_direct_absorption_at_1_per_μm_eV": 5.75, "onset_above_band_gap_eV": 0.25, "onset_of_direct_absorption_at_10_per_μm_eV": 6.01, "direct_absorption_at_589_nm_per_μm": 0, "efficiency_of_an_ideal_solar_cell_0.5_μm_thick_by_direct_absorption_percent": 0.0}, "ground_state": {"method": "r²SCAN", "program": "dft", "energy_above_hull_meV_per_atom": 27, "magnetic_order": "none"}, "notes_on_the_results": {"notes": ["Every transition is moved up by 0.79 eV, which makes the least direct gap 5.75 eV, as in HSE06. The band gap in HSE06 is 5.50 eV, and without phonons nothing is absorbed between the two.", "The transition across r²SCAN's least direct gap, at the zone-boundary point k = (0, 0, 0.5), is allowed: its Kane energy 2|p|²/m is 2.63 eV, as a mean over polarisations.", "Some polarisation reaches 1 per μm at 5.75 eV, and at 6.05 eV all of them do, a spread of 0.30 eV. The first polarisation lies nearly perpendicular to the ab plane and the last along a, 89° apart.", "Up to 13 eV, the mean ε₂, smoothed by 0.1 eV, has peaks of 2.1 at 6.3 eV, 2.8 at 8.2 eV and 1.9 at 10.5 eV.", "Spin–orbit coupling, which is left out, narrows the least direct gap by 0.06 eV, and may move the onsets by as much.", "The remaining notes are on the crystal's structure and ground state.", "The crystal's relaxation moved far from the starting structure."]}, "run_times": {"this_property": ["HSE06 single point with band energies (9 atoms, 48 k-points, bands at 5 k-points): 15 s on 16 vCPUs (Intel Xeon).", "r²SCAN single point with independent-particle optics (9 atoms, 120 k-points, 60-point k-mesh for the optics, 65 bands, k·p interpolation between the k-points): 51 s on 4 vCPUs (Intel Xeon).", "r²SCAN single point with independent-particle optics (9 atoms, 120 k-points, 1 k-point for the optics, 19 empty bands): 28 s on 4 vCPUs (Intel Xeon).", "Together these used 9.3 vCPU-minutes."]}}